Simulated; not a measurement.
{"formula": "La3AlO", "space_group": "Cmcm", "property": "Bader charges", "method": {"name": "r²SCAN+rVV10, with Bader's analysis of the density", "program": "our DFT code", "known_error": "In our tests on over 100 crystals, our DFT code's and VASP's mean charges of an element differed by 0.01 e in the median, and by about 0.3 e at most, in perchlorates, where our DFT code's match a calculation with all the electrons."}, "notes": ["Sites are numbered by element in the order of the structure's list, and are given only where an element's atoms differ by 0.05 e or more.", "A Bader charge is not an oxidation state: in a salt it's usually smaller, and in an alloy it also counts how the atoms share the space.", "Our own script averages the atoms' charges, and gives any maximum of the density on a bond between two like atoms of a non-metal or metalloid to those atoms.", "Electrons between the atoms, as in an electride, count as an atom's unless the density has a maximum there."], "caution": "The crystal's structure or ground state is in some doubt; see the notes after the results.", "values": {"mean_charges_e": {"La": 1.0, "Al": -1.55, "O": -1.45}, "charges_of_unlike_sites_e": {"La1": 0.9, "La2": 1.05}, "mean_basin_volumes_Å3": {"La": 26.6, "Al": 34.8, "O": 13.2}}, "structure": {"cell": {"a": 3.854, "b": 13.014, "c": 10.193}, "sites": [["La", "4c", 0, 0.0448, 0.25], ["La", "8f", 0, 0.3735, 0.0451], ["Al", "4c", 0, 0.7435, 0.25], ["O", "4a", 0, 0, 0]], "relaxed_in": "r²SCAN+rVV10", "starting_structure": "a calculated one from the Alexandria database"}, "ground_state": {"method": "r²SCAN+rVV10", "program": "our DFT code", "energy_above_hull_meV_per_atom": 100, "magnetic_order": "ferromagnetic", "kind_of_order_is_decided_in_this_method": false}, "notes_on_the_results": {"notes": ["The remaining notes are on the crystal's structure and ground state.", "The crystal lies 100 meV per atom above another structure of this formula, one from the Materials Project in space group Pm-3m.", "The magnetic order is undecided, since the lowest states are too close to rank with confidence. DFT often gives a metal weak moments that the real one lacks, so this one's may not be real."]}, "run_times": {"this_property": ["Our DFT code, r²SCAN+rVV10 single point with Bader charges (10 atoms, 432 k-points, spin-polarised): 51 s on 16 vCPUs (AMD EPYC)."]}}